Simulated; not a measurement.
{"formula": "La4Fe2Sn5", "space_group": "P-1", "property": "magnetic ground state among collinear orders", "method": {"name": "r²SCAN", "program": "dft", "known_error": "On metals of V to Ni other than oxides and halides in our tests, it told rightly whether a magnet has a net moment or is an antiferromagnet in 82 of 96, made strong magnets' net moments 14% too large on average, and gave moments to 13 of 22 that have no magnetic order. Its competing phases and elements may have used any of our builds. Put on one zero, their energies agreed within 0.13 meV per atom in nine of ten, but about one magnetic run in fifty ended in another state."}, "notes": ["The moments are spins alone, and a site's is that within a sphere whose radius is about 0.4 of its atom's shortest bond.", "The values with spin–orbit coupling rest on a further run, with no atom moved and the spins started along c. All the others leave it out.", "r²SCAN puts the magnetic metals Cr, Fe and Co too low in energy beside many of their compounds, so one that has been made can seem unstable, most of all where that element is among its competing phases.", "Plain r²SCAN's moments in the antiferromagnetic metals that we tested were about right where the measured ones are large, but 1 to 2 μB too high where those are about 2 μB or less. Plain r²SCAN also gives moments, small or large, to many metals that have no magnetic order."], "caution": "Some of these results are doubtful; see the notes after them.", "structure": {"cell": {"a": 4.718, "b": 7.775, "c": 8.907, "alpha": 84.32, "beta": 75.08, "gamma": 72.42}, "sites": [["La", "2i", 0.0545, 0.5968, 0.2784], ["La", "2i", 0.3354, 0.0467, 0.282], ["Fe", "2i", 0.197, 0.692, 0.8621], ["Sn", "1a", 0, 0, 0], ["Sn", "2i", 0.3637, 0.3282, 0.9759], ["Sn", "2i", 0.3697, 0.6978, 0.5551]], "relaxed_in": "r²SCAN", "starting_structure": "a guess, made by putting other elements into a known structure and scaling its cell"}, "values": {"magnetic_order": "antiferromagnetic", "kind_of_order_is_decided_in_this_method": true, "net_moment_μB_per_formula_unit": 0.0, "site_moments_μB": {"Fe": [2.74, -2.74]}, "with_spin_orbit": {"sizes_of_spin_moments_μB": {"Fe": 2.74}}, "without_it_on_the_same_k_points": {"sizes_of_spin_moments_μB": {"Fe": 2.74}}, "list_of_orders": [{"order": "the ground state's order (spins opposed in half of the Fe–Fe pairs at 4.41 Å, none at 5.23 Å and none at 6.93 Å)", "energy_meV_per_magnetic_atom": -18.0}, {"order": "parallel spins", "energy_meV_per_magnetic_atom": 0}, {"order": "spins opposed in all of the Fe–Fe pairs at 4.41 Å, none at 5.23 Å and none at 6.93 Å", "energy_meV_per_magnetic_atom": 4.2}, {"order": "spins opposed in all of the Fe–Fe pairs at 4.41 Å, all at 5.23 Å and none at 6.93 Å", "energy_meV_per_magnetic_atom": 12.3}]}, "ground_state": {"method": "r²SCAN", "program": "dft", "energy_above_hull_meV_per_atom": 109}, "notes_on_the_results": {"notes": ["By their coarse meshes of k-points, the list's energies can be several meV off.", "The crystal's relaxation began in space group C2/m with 11 atoms in the primitive cell, and didn't keep that symmetry.", "Spins are opposed in all of the Fe–Fe pairs at 4.24 Å and in none at 4.49 Å. The spins form (1 −1 2) layers 1.3 to 1.6 Å apart, two up and two down.", "This is the lowest state found from 13 collinear starts. The list's distances and energies, per Fe, are from rougher runs with fewer k-points, on the structure relaxed from parallel spins. With the two compared states relaxed and with the full k-points, this state lies 26 meV per Fe below parallel spins. The list leaves out further states, from +27 up."]}}